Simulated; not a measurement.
{"formula": "Cu3Zn(OH)6Cl2", "space_group": "P-3m1", "property": "orbital make-up of the electronic states", "method": {"name": "r²SCAN+U+rVV10 (U = 3 eV on Cu), with Löwdin's projections of the states", "program": "our DFT code", "known_error": "In our tests on eleven compounds of Cr to Ni, VASP's U, which acts on other orbitals than our DFT code's, gave the d states 1 to 9 points more of the valence edge, in one made the lowest empty state another band's, and moved the d states' centre up by up to 0.4 eV and the anion's p down by up to 0.6 in the five where those were compared, while another choice of orbitals often changes a share by 10 to 60% of itself."}, "notes": ["Our DFT code projects the states on free atoms' orbitals, made orthogonal by Löwdin's method, and our own script averages over energy, so counts and shares are approximate.", "A shell's centre is the mean energy of the middle 80% of its filled states, over all its element's atoms, and its marks are the means around their 10% and 90% points. Its count includes its share of the bonds, so a formally empty shell has one too.", "What a shell has below the lowest energy that is counted, as in the 2s bands of N, O and F, is left out, so its count can be short.", "In our tests against measurement (in arXiv:1505.05245 and arXiv:2007.11150), r²SCAN put the d states of Zn and Cd 1.6 to 3.2 eV too high.", "Energies are from the valence-band top, and states are counted down to −12 eV, or −17 for Zn 3d. A shell may have gaps between its marks, so its centre is a mean and needn't be a level. Weight in a distant band can pull a mark far out, and the centre too.", "The U lowers the filled states of the shell that it acts on and raises the empty ones, so these figures depend on its size.", "The shares of the highest filled and the lowest empty state are means over any states that are degenerate with them. Those within 0.3 eV can differ, since a flatter band nearby can outweigh that state.", "The rest of the states lies in shells that aren't named, such as most elements' outer s, or in no orbital, as between the atoms. Most metals' empty p shells aren't projected on, so their neighbours' counts and shares take in part of that weight.", "The remaining notes are on the crystal's structure and ground state.", "In our tests on ten oxides and oxychlorides of divalent Cu, the gap in r²SCAN with a U missed measured ones by 0.4 eV on average, and was from 1.0 too narrow to 0.4 too wide.", "r²SCAN+U+rVV10 can choose the wrong magnetic order, or give one to a crystal that really has none."], "caution": "The crystal's structure or ground state is in some doubt; see the notes after the results.", "structure": {"cell": {"a": 6.246, "c": 5.672}, "sites": [["Cu", "3e", 0.5, 0, 0], ["Zn", "1a", 0, 0, 0], ["O", "6i", 0.1765, 0.8235, 0.1579], ["H", "6i", 0.1971, 0.8029, 0.325], ["Cl", "2d", "1/3", "2/3", 0.634]], "relaxed_in": "r²SCAN+U+rVV10 (U = 3 eV on Cu)", "starting_structure": "a calculated one from the Open Quantum Materials Database"}, "values": {"filled_shells": {"Cu 3d": {"electrons_per_atom": 9.2, "centre_eV": -3.41, "lower_mark_eV": -5.7, "upper_mark_eV": -1.5}, "Zn 3d": {"electrons_per_atom": 10.0, "centre_eV": -4.38, "lower_mark_eV": -5.8, "upper_mark_eV": -2.5}, "O 2p": {"electrons_per_atom": 5.1, "centre_eV": -4.1, "lower_mark_eV": -7.4, "upper_mark_eV": -1.1}, "H 1s": {"electrons_per_atom": 0.3, "centre_eV": -6.42, "lower_mark_eV": -7.9, "upper_mark_eV": -2.7}, "Cl 3p": {"electrons_per_atom": 5.7, "centre_eV": -1.59, "lower_mark_eV": -3.5, "upper_mark_eV": -0.5}}, "shares_within_0.3_eV_of_the_valence_band_top_percent": {"O 2p": 66, "Cu 3d": 23, "Cl 3p": 9, "Zn 3d": 1, "the rest": 2}, "shares_within_0.3_eV_of_the_conduction_band_bottom_percent": {"Cu 3d": 70, "O 2p": 23, "Cl 3p": 1, "H 1s": 1, "the rest": 6}, "shares_of_the_highest_filled_state_percent": {"O 2p": 74, "Cu 3d": 24, "the rest": 1}, "shares_of_the_lowest_empty_state_percent": {"Cu 3d": 73, "O 2p": 19, "H 1s": 1, "the rest": 7}, "other_spins_edge_below_the_valence_band_top_eV": 0.32, "other_spins_edge_above_the_conduction_band_bottom_eV": 1.7, "top_and_bottom_have_opposite_spins": true}, "ground_state": {"method": "r²SCAN+U+rVV10", "program": "our DFT code", "energy_above_hull_meV_per_atom": 5, "magnetic_order": "ferromagnetic", "kind_of_order_is_decided_in_this_method": false}, "notes_on_the_results": {"notes": ["The remaining notes are on the crystal's structure and ground state.", "The crystal lies 5 meV per atom above another structure of this formula, a measured one (COD 9013943) in space group R-3m.", "The magnetic order is undecided, since the lowest states are too close to rank with confidence.", "The electrons with a U may settle in several states, and this is the lowest that a search found in this cell."]}, "run_times": {"this_property": ["Our DFT code, r²SCAN+U+rVV10 single point with density of states (18 atoms, 5×5×5 k-mesh, 10×10×10 k-mesh for the density of states, spin-polarised): 34 s on 16 vCPUs (AMD EPYC)."]}}